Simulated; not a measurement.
{"formula": "K3TlU2Se6", "space_group": "C2/m", "property": "orbital make-up of the electronic states", "method": {"name": "r²SCAN+rVV10, with Löwdin's projections of the states", "program": "our DFT code", "known_error": "In our tests on 61 crystals, our DFT code and VASP agreed within 0.05 eV on a centre and 1 point on a share nine times in ten, but another choice of orbitals often changes a share by 10 to 60% of itself, and typically moves a centre by 0.1 eV, or by 0.3 for an early metal's d and 0.7 for a metal's p."}, "notes": ["Our DFT code projects the states on free atoms' orbitals, made orthogonal by Löwdin's method, and our own script averages over energy, so counts and shares are approximate.", "A shell's centre is the mean energy of the middle 80% of its filled states, over all its element's atoms, and its marks are the means around their 10% and 90% points. Its count includes its share of the bonds, so a formally empty shell has one too.", "Energies are from the valence-band top, and states are counted down to −12 eV, or −17 for K 3p, Tl 6s, Tl 6p, U 6d and Se 4p. A shell may have gaps between its marks, so its centre is a mean and needn't be a level. Weight in a distant band can pull a mark far out, and the centre too.", "In reality the 5f states of U are much changed by spin–orbit coupling and by correlation, which are left out, so their figures are only a rough guide.", "The shares of the highest filled and the lowest empty state are means over any states that are degenerate with them. Those within 0.3 eV can differ, since a flatter band nearby can outweigh that state.", "The rest of the states lies in shells that aren't named, such as most elements' outer s, or in no orbital, as between the atoms. Most metals' empty p shells aren't projected on, so their neighbours' counts and shares take in part of that weight.", "The d shell of U is wide enough to take in part of the neighbours' states, so its weight in the filled states can be too high.", "These states are calculated without spin–orbit coupling, which would split Se 4p and Tl 6p.", "The remaining notes are on the crystal's structure and ground state.", "A partly filled 5f shell has several states in r²SCAN, and a calculation can end in one that is up to 0.1 eV per atom above the lowest, with another gap and another ranking of the magnetic orders.", "The ground state's moments on uranium are the spins alone, without the orbital moments that spin–orbit coupling brings. The real moments on uranium, and their order, may be quite different, or they may vanish.", "r²SCAN puts the filled 5f levels of uranium too high and the empty ones too low, so the real gap may be much wider than r²SCAN's.", "r²SCAN+rVV10 can choose the wrong magnetic order, or give one to a crystal that really has none."], "caution": "The crystal's structure or ground state is in some doubt; see the notes after the results.", "values": {"filled_shells": {"K 3p": {"electrons_per_atom": 6.0, "centre_eV": -13.96, "lower_mark_eV": -14.2, "upper_mark_eV": -13.4}, "Tl 6s": {"electrons_per_atom": 1.9, "centre_eV": -4.19, "lower_mark_eV": -5.4, "upper_mark_eV": -0.5}, "Tl 6p": {"electrons_per_atom": 1.1, "centre_eV": null, "lower_mark_eV": null, "upper_mark_eV": -1.6}, "U 6d": {"electrons_per_atom": 2.3, "centre_eV": null, "lower_mark_eV": null, "upper_mark_eV": -1.4}, "U 5f": {"electrons_per_atom": 2.9, "centre_eV": -0.7, "lower_mark_eV": -2.1, "upper_mark_eV": -0.2}, "Se 4p": {"electrons_per_atom": 4.6, "centre_eV": -2.25, "lower_mark_eV": -3.5, "upper_mark_eV": -1.2}}, "shares_within_0.3_eV_of_the_valence_band_top_percent": {"U 5f": 82, "Se 4p": 12, "U 6d": 2, "Tl 6s": 1, "the rest": 1}, "shares_within_0.3_eV_of_the_conduction_band_bottom_percent": {"U 5f": 85, "Se 4p": 6, "U 6d": 6, "the rest": 3}, "shares_of_the_highest_filled_state_percent": {"U 5f": 81, "Se 4p": 18, "the rest": 1}, "shares_of_the_lowest_empty_state_percent": {"U 5f": 82, "U 6d": 8, "Se 4p": 6, "the rest": 3}, "other_spins_edge_below_the_valence_band_top_eV": 0.19, "other_spins_edge_above_the_conduction_band_bottom_eV": 0.96, "top_and_bottom_have_opposite_spins": false}, "structure": {"cell": {"a": 19.234, "b": 4.317, "c": 9.143, "beta": 103.29}, "sites": [["K", "2a", 0, 0, 0], ["K", "4i", 0.3479, 0, 0.6592], ["Tl", "2c", 0, 0, 0.5], ["U", "4i", 0.3312, 0, 0.1663], ["Se", "4i", 0.1747, 0, 0.6314], ["Se", "4i", 0.177, 0, 0.0598], ["Se", "4i", 0.4746, 0, 0.2352]], "relaxed_in": "r²SCAN+rVV10", "starting_structure": "a calculated one from the Alexandria database"}, "ground_state": {"method": "r²SCAN+rVV10", "program": "our DFT code", "energy_above_hull_meV_per_atom": 27, "magnetic_order": "ferromagnetic", "kind_of_order_is_decided_in_this_method": false}, "notes_on_the_results": {"notes": ["Part of Tl 6p lies far down, among the s bands, which pull its lower mark down to −12.1 eV, and can pull its centre too, which comes out at −3.75 eV, so neither is given as a value.", "Part of U 6d lies far down, among the s bands, which pull its lower mark down to −12.4 eV, and can pull its centre too, which comes out at −3.94 eV, so neither is given as a value.", "The highest energy at which K 3p holds most of the states is −13.40 eV, and the next band begins 0.25 eV above that.", "The remaining notes are on the crystal's structure and ground state.", "The magnetic order is undecided, since an order that lay near or below parallel spins in rougher runs has no final run on this structure.", "Relaxing the crystal in its magnetic order failed or led to another order, so its structure is not its own minimum.", "A distortion to a lower symmetry strains the crystal by up to 0.3%, which is averaged out in the structure that is given."]}, "run_times": {"this_property": ["Our DFT code, r²SCAN+rVV10 single point with density of states, with its SCF unconverged (24 atoms, 48 k-points, 294-point k-mesh for the density of states, spin-polarised): 14 min on 16 vCPUs (Intel Xeon).", "Our DFT code, r²SCAN+rVV10 single point with density of states (24 atoms, 48 k-points, 294-point k-mesh for the density of states, spin-polarised): 31 min on 32 vCPUs (Intel Xeon).", "Together these used 20 vCPU-hours."]}}